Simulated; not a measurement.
{"formula": "Y2Te3", "space_group": "C2/c", "property": "effective masses", "method": {"name": "r²SCAN+rVV10 without spin–orbit coupling or phonons, as the bare bands' conductivity masses, averaged over each edge's carriers at 300 K", "program": "The DFT code and BoltzTraP2 26.3.1", "known_error": "In our tests against HSE06 with spin–orbit coupling, r²SCAN's mean masses were 8% off for the electrons of 12 semiconductors and 13% off for the holes of nine, which were mostly too light."}, "notes": ["A carrier's mass is the harmonic mean over directions.", "The distance to the next band is the least at one k-point, among the states within 0.1 eV of the edge.", "Spin–orbit coupling on its heavy atoms can change the masses markedly.", "Coordinates of k are in the reciprocal axes of the conventional cell.", "The remaining notes are on the crystal's structure and ground state.", "Without spin–orbit coupling, a narrow gap in r²SCAN+rVV10 of a compound of Sb, Te, Hg or Tl can be too wide as well as too narrow.", "With spin–orbit coupling a gap in r²SCAN+rVV10 is usually too narrow, so it needn't be nearer the real one than the gap without."], "caution": "The crystal's structure or ground state is in some doubt; see the notes after the results.", "structure": {"cell": {"a": 7.557, "b": 12.983, "c": 7.489, "beta": 109.49}, "sites": [["Y", "4e", 0, 0.2482, 0.25], ["Y", "4e", 0, 0.5853, 0.25], ["Te", "4c", 0.25, 0.25, 0], ["Te", "8f", 0.2464, 0.4162, 0.4998]], "relaxed_in": "r²SCAN+rVV10", "starting_structure": "a calculated one from the Alexandria database"}, "values": {"electron_mass_mₑ": 0.33, "electron_masses_by_direction_mₑ": {"at 2° from [101]": 0.24, "along b": 0.26, "along [10−1]": 0.93}, "electron_density_of_states_mass_mₑ": 0.49, "effective_density_of_conduction_states_at_300_K_per_cm3": 8.6e+18, "conduction_bottom_at": "zone-boundary point k = (0, 1, 0)", "distance_to_the_next_conduction_band_eV": 0.58, "hole_mass_mₑ": 0.43, "hole_masses_by_direction_mₑ": {"at 6° from c": 0.31, "along b": 0.51, "at 6° from the normal to the bc plane": 0.6}, "hole_density_of_states_mass_mₑ": 0.5, "effective_density_of_valence_states_at_300_K_per_cm3": 8.8e+18, "valence_top_at": "Γ", "distance_to_the_next_valence_band_eV": 0.0}, "ground_state": {"method": "r²SCAN+rVV10", "program": "dft", "energy_above_hull_meV_per_atom": 31, "magnetic_order": "none"}, "notes_on_the_results": {"notes": ["The remaining notes are on the crystal's structure and ground state.", "The crystal lies 31 meV per atom above another structure of this formula, one from the Materials Project in space group Fddd."]}, "run_times": {"this_property": ["r²SCAN+rVV10 single point with band energies, 6 runs (10 atoms, 80 k-points): from 6 s (bands at 55 k-points) to 33 s (bands at 259 k-points) on 16 vCPUs, summing to 2.0 min.", "BoltzTraP2, band interpolation and Boltzmann transport (10 atoms, 5 bands, 671 irreducible k-points): 37 s on 4 vCPUs (AMD EPYC).", "Together these used 34 vCPU-minutes."]}}